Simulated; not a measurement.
{"formula": "CaGeO3", "space_group": "I4_1/a", "property": "point defect", "of": {"defect": "O vacancy", "site": ["O", "16f", 0.0677, 0.3332, 0.0331]}, "method": {"name": "DD-RSH-CAM supercell at one k-point, with the atoms held where r²SCAN left them after a search in PBEsol, and corrected for its size", "program": "VASP 6.6.1, with our DFT code for the band gap and the permittivities, and pydefect 0.10.1 for the correction", "known_error": "Seven anion vacancies' levels were 0.2 eV from measured ones on average."}, "notes": ["Only the nearest neighbours are listed, so longer bonds may be left out.", "In our tests on nine oxides of Zn, Cd or main-group metals, DD-RSH-CAM's gap was always wider than the measured one, by 0.7 eV on average. So this gap may be too wide, and levels may lie nearer one edge or both than is given.", "The remaining notes are on the crystal's structure and ground state.", "The measured crystal that matches it was made under high pressure, and may be only metastable at normal pressure.", "The gap in r²SCAN is typically 20 to 30% too narrow, by our tests."], "caution": "Some of these results are doubtful; see the notes after them.", "values": {"host_band_gap_eV": 6.4, "stable_charges": [2, 0], "further_charges_may_be_stable": true, "transition_levels": [{"charges": "+2/0", "above_valence_band_eV": 4.27, "below_conduction_band_eV": 2.13}]}, "structure": {"origin_choice": 2, "cell": {"a": 12.519, "c": 12.363}, "sites": [["Ca", "8c", 0, 0, 0], ["Ca", "8e", 0, 0.25, 0.373], ["Ca", "16f", 0.1244, 0.0034, 0.2473], ["Ge", "4a", 0, 0.25, 0.125], ["Ge", "4b", 0, 0.25, 0.625], ["Ge", "8d", 0, 0, 0.5], ["Ge", "16f", 0.1266, 0.0148, 0.7429], ["O", "16f", 0.0305, 0.0666, 0.8292], ["O", "16f", 0.0406, 0.1468, 0.5346], ["O", "16f", 0.0423, 0.4569, 0.3606], ["O", "16f", 0.0677, 0.3332, 0.0331], ["O", "16f", 0.1391, 0.4739, 0.5563], ["O", "16f", 0.1717, 0.0384, 0.0503]], "relaxed_in": "r²SCAN", "starting_structure": "a measured one from the Crystallography Open Database"}, "ground_state": {"method": "r²SCAN", "program": "our DFT code", "energy_above_hull_meV_per_atom": 0, "magnetic_order": "none"}, "notes_on_the_results": {"notes": ["Charges from +2 to 0 were calculated, in a supercell of 80 atoms whose images lie 10.8 Å apart. There, at one mean-value k-point, away from Γ, VASP relaxed eight defect structures with PBEsol, and then, with r²SCAN, the best at each charge that the defect held. A relaxation stops, often at its first step in the second functional, once it is predicted to gain under 4 meV more in the first or 8 meV in the second, and that gain is counted. One that runs out of steps may have up to 50 meV left. The size correction (after Kumagai and Oba) uses a static permittivity of 10.0 to 10.4 by axis. Of three sites it is on the one that is lowest at a charge of +2, by 0.23 and 0.82 eV in PBEsol. Its other charges were started only there, and on another site its levels may differ. Of the six sites that O has, only three were calculated.", "VASP then ran DD-RSH-CAM on three of the defect's structures and on the perfect cell, with the atoms held. Those are the states that were stable in r²SCAN or might become so, and the hybrid hasn't tested any other charge. The valence-band top is the perfect cell's highest level, moved by r²SCAN's step from its k-point to the true top, and the gap of 6.4 eV is DD-RSH-CAM's by our DFT code. DD-RSH-CAM's share of exact exchange falls from 100% at short range to 29% at long range, which is the inverse of the crystal's electronic permittivity, and is half way between at 0.3 Å.", "As the Fermi level rises through the gap, the defect's charge goes from +2 to 0. (+2/0) lies 4.27 eV above the valence-band top and 2.13 eV below the conduction-band bottom. It takes more than one electron at once (negative U), and there the charge +1 lies 0.26 eV higher. No negative state was found to be stable in the gap.", "Counting from the valence-band top, the study from r²SCAN's energies, in HSE06's gap of 4.6 eV, has (+2/0) at 2.75 eV. That puts (+2/0) 1.82 eV below HSE06's conduction-band bottom.", "At a charge of +2, one Ge atom nearby moves 1.0 Å away from the site, and then has 4 O at 1.73 to 1.94 Å. At a charge of 0, its nearest Ge (at first 1.76 Å away) moves about 0.3 Å inwards.", "At a charge of +1, DD-RSH-CAM leaves a force of 1.5 eV/Å, net of any in the perfect cell, on an atom of a localised state that misses being stable by 0.26 eV, so that state might gain up to some tenths of an eV by relaxing.", "No run was made at a negative charge, since the search stops where PBEsol shows no level of the defect's own for more electrons, so such a state isn't ruled out."]}, "run_times": {"this_property": ["Our DFT code, r²SCAN DFPT permittivity and Born charges with their ground state (80 atoms, 16 k-points, further k-points of its own for the field's response): 51 s on 16 vCPUs (AMD EPYC).", "Our DFT code, RPA@r²SCAN dielectric matrix at one q-point with its ground state (80 atoms, 1 k-point, 4,042 empty bands, 100 eV screening cutoff): 6.8 min on 16 vCPUs (AMD EPYC).", "Our DFT code, DD-RSH-CAM single point (80 atoms, 4 k-points): 4.2 min on 32 vCPUs (AMD EPYC).", "Our DFT code, r²SCAN single point (80 atoms, 16 k-points): 16 s on 16 vCPUs (AMD EPYC).", "Our DFT code, HSE06 single point (80 atoms, 4 k-points): 3.2 min on 32 vCPUs (AMD EPYC).", "Our DFT code, r²SCAN single point with band energies (80 atoms, 3×3×3 k-mesh, bands at 4 k-points): 24 s on 16 vCPUs (AMD EPYC).", "Our DFT code, r²SCAN DFPT Γ-point phonons, permittivity and Born charges with their ground state (80 atoms, 16 k-points, further k-points of its own for the field's response): 5.7 min on 16 vCPUs (AMD EPYC).", "pydefect, finite-size charge corrections, 10 runs: 2 to 3 s each on 4 vCPUs, summing to 22 s.", "Its runs, timed or not, include those on the perfect crystal, and the semilocal search for the defect's structures."]}}